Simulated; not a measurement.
{"formula": "MnPt8Al2", "space_group": "C2/m", "property": "electric field gradients and quadrupole couplings", "method": {"name": "r²SCAN", "program": "dft", "known_error": "These runs use the DFT code's usual PAW data, as the ground state did."}, "notes": ["The gradients are for atoms at rest. Vzz is the tensor's principal value of largest size. A coupling is the size of eQVzz/h, for the isotope's tabulated quadrupole moment Q (Stone, IAEA, INDC(NDS)-0833, 2021). A site's number counts its element's sites in the structure's order.", "Spin–orbit coupling is left out, which can move the gradients at and beside Pt. In our tests it moved some heavy elements' by next to nothing, and Bi's in Bi₂Se₃ by over half.", "The gradients are those of the magnetic state, whose order, uneven filling of the orbitals or slight distortion can give a site a gradient or an asymmetry that the structure's symmetry forbids. Where it makes a site's atoms differ, the largest is given. An NQR line leaves out the hyperfine field of that order, which would split it.", "The remaining notes are on the crystal's structure and ground state.", "r²SCAN can give a metal moments that are too large, or that the real one lacks, and can choose the wrong order."], "caution": "Some of these results are doubtful; see the notes after them.", "values": {"sites": {"Mn": {"Vzz_1e21_V_per_m2": -2.89, "asymmetry": 0.18, "isotope": "55Mn", "quadrupole_coupling_size_MHz": 23.0, "highest_NQR_line_MHz": 6.87}, "Pt1": {"Vzz_1e21_V_per_m2": 8.58, "asymmetry": 0.12, "Vzz_axis": "at 51° to its shortest bond (to Al)"}, "Pt2": {"Vzz_1e21_V_per_m2": 4.73, "asymmetry": 0.03, "Vzz_axis": "at 36° to its shortest bond (to Al)"}, "Pt3": {"Vzz_1e21_V_per_m2": 12.3, "asymmetry": 0.69, "Vzz_axis": "at 44° to its shortest bond (to Al)"}, "Pt4": {"Vzz_1e21_V_per_m2": 5.39, "asymmetry": 0.11, "Vzz_axis": "along c"}, "Al": {"Vzz_1e21_V_per_m2": -1.47, "asymmetry": 0.25, "isotope": "27Al", "quadrupole_coupling_size_MHz": 5.2, "highest_NQR_line_MHz": 1.54}}}, "structure": {"cell": {"a": 13.844, "b": 3.98, "c": 6.264, "beta": 108.22}, "sites": [["Mn", "2a", 0, 0, 0], ["Pt", "4i", 0.1015, 0, 0.4645], ["Pt", "4i", 0.1782, 0, 0.9316], ["Pt", "4i", 0.3519, 0, 0.7879], ["Pt", "4i", 0.4544, 0, 0.2739], ["Al", "4i", 0.2779, 0, 0.3475]], "relaxed_in": "r²SCAN", "starting_structure": "a calculated one from the Alexandria database"}, "ground_state": {"method": "r²SCAN", "program": "dft", "energy_above_hull_meV_per_atom": 78, "magnetic_order": "antiferromagnetic"}, "notes_on_the_results": {"notes": ["By Löwdin's projections in the DFT code, Pt1's d orbitals hold 9.06 electrons, and dxy + dx²−y² − (dxz + dyz)/2 − dz² is −0.05, with z along the axis of Vzz; Pt3's d orbitals hold 9.06 electrons, and dxy + dx²−y² − (dxz + dyz)/2 − dz² is −0.07, with z along the axis of Vzz; Pt4's d orbitals hold 9.05 electrons, and dxy + dx²−y² − (dxz + dyz)/2 − dz² is +0.01, with z along the axis of Vzz. These counts move charge from anions to cations, so they compare only between sites with like neighbours, and to about 0.03 electron. A positive imbalance makes Vzz more positive, but uneven p orbitals, which aren't counted, often outweigh it.", "The gradient at Pt1, Pt2, Pt3 and Pt4 is what is left of large parts that cancel.", "At Mn and Al, a coarser mesh of k-points may change the gradient by up to a quarter, or by 0.04 × 10²¹ V/m² where it is small.", "We haven't compared a gradient at Pt1, Pt2, Pt3 and Pt4 with measurement, so the known error doesn't cover it."]}, "run_times": {"this_property": ["r²SCAN single point with electric field gradients (22 atoms, 625 k-points, spin-polarised): 4.3 min on 16 vCPUs (Intel Xeon).", "r²SCAN single point with electric field gradients on a coarser k-mesh as a check (22 atoms, 300 k-points, spin-polarised): 2.1 min on 16 vCPUs (Intel Xeon).", "r²SCAN single point (22 atoms, 300 k-points, spin-polarised): 2.1 min on 16 vCPUs (Intel Xeon).", "Together these used 2.3 vCPU-hours."]}}